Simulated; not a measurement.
{"formula": "La4YSc3Se8", "space_group": "R-3m", "property": "electric field gradients and quadrupole couplings", "method": {"name": "r²SCAN", "program": "dft", "known_error": "In our tests on 74 crystals, 83 quadrupole couplings of various elements lay typically 10% from the measured ones, and within 25% four times in five, though small ones can be far off."}, "notes": ["The gradients are for atoms at rest. Vzz is the tensor's principal value of largest size. A coupling is the size of eQVzz/h, for the isotope's tabulated quadrupole moment Q (Stone, IAEA, INDC(NDS)-0833, 2021). A site's number counts its element's sites in the structure's order."], "caution": "Some of these results are doubtful; see the notes after them.", "values": {"sites": {"La1": {"Vzz_1e21_V_per_m2": -4.15, "asymmetry": 0.0, "isotope": "139La", "quadrupole_coupling_size_MHz": 20.7, "highest_NQR_line_MHz": 4.43}, "La2": {"Vzz_1e21_V_per_m2": -2.99, "asymmetry": 0.02, "isotope": "139La", "quadrupole_coupling_size_MHz": 14.9, "highest_NQR_line_MHz": 3.19}, "Y": {"Vzz_1e21_V_per_m2": 0.45, "asymmetry": 0.0}, "Sc": {"Vzz_1e21_V_per_m2": -0.15, "asymmetry": 0.09, "Vzz_axis": "at 48° to its shortest bond (to Se)", "isotope": "45Sc", "quadrupole_coupling_size_MHz": 0.814, "highest_NQR_line_MHz": 0.174}, "Se1": {"Vzz_1e21_V_per_m2": -0.5, "asymmetry": 0.0}, "Se2": {"Vzz_1e21_V_per_m2": -2.68, "asymmetry": 0.18}}}, "structure": {"cell": {"a": 8.124, "c": 20.73}, "sites": [["La", "3a", 0, 0, 0], ["La", "9e", 0.5, 0, 0], ["Y", "3b", 0, 0, 0.5], ["Sc", "9d", 0.5, 0, 0.5], ["Se", "6c", 0, 0, 0.2385], ["Se", "18h", 0.1628, 0.8372, 0.0934]], "relaxed_in": "r²SCAN", "starting_structure": "a calculated one from the Alexandria database"}, "ground_state": {"method": "r²SCAN", "program": "dft", "energy_above_hull_meV_per_atom": 37, "magnetic_order": "none"}, "notes_on_the_results": {"notes": ["At Sc, a coarser mesh of k-points changes the gradient by 18%.", "Among the atoms of Sc, Vzz lies along 3 different directions.", "At La1, La2, Y, Se1 and Se2, a coarser mesh of k-points may change the gradient by up to a quarter, or by 0.04 × 10²¹ V/m² where it is small."]}, "run_times": {"this_property": ["r²SCAN single point with electric field gradients, 2 runs (16 atoms): 14 s (6×6×6 k-mesh) and 21 s (8×8×8 k-mesh) on 16 vCPUs (Intel Xeon)."]}}